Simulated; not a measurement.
{"formula": "Rb3KTc2O8", "space_group": "P-3m1", "property": "band gap", "method": {"name": "HSE06, without phonons or spin–orbit coupling", "program": "dft", "known_error": "In our one test on a magnet of a 4d or 5d metal HSE06's gap was about 2 eV wider than the measured one, and in 44 magnetic insulators of 3d metals it missed by 0.7 eV on average."}, "notes": ["An atomic sphere holds only a third to three quarters of a 4d or 5d ion's spin.", "The remaining notes are on the crystal's structure and ground state.", "r²SCAN can choose the wrong magnetic order, or give one to a crystal that really has none."], "caution": "Some of these results are doubtful; see the notes after them.", "structure": {"cell": {"a": 6.273, "c": 8.092}, "sites": [["Rb", "1a", 0, 0, 0], ["Rb", "2d", "1/3", "2/3", 0.3437], ["K", "1b", 0, 0, 0.5], ["Tc", "2d", "1/3", "2/3", 0.7956], ["O", "2d", "1/3", "2/3", 0.0111], ["O", "6i", 0.1824, 0.8176, 0.7122]], "relaxed_in": "r²SCAN", "starting_structure": "a calculated one from the Alexandria database"}, "values": {"band_gap_eV": 1.54, "gap_type": "direct", "valence_top_at": "M", "conduction_bottom_at": "M", "least_direct_gap_eV": 1.54, "sizes_of_the_largest_moments_within_atomic_spheres_μB": {"Tc": 0.42}}, "ground_state": {"method": "r²SCAN", "program": "dft", "energy_above_hull_meV_per_atom": 8, "band_gap_eV": 0.13, "magnetic_order": "ferromagnetic", "kind_of_order_is_decided_in_this_method": false}, "notes_on_the_results": {"notes": ["Both edges belong to the majority spin.", "HSE06 can hold up moments and open a false gap in a compound of a 4d or 5d metal that is really a metal, as many ruthenates and molybdates are.", "The remaining notes are on the crystal's structure and ground state.", "The magnetic order is undecided, since the lowest states are too close to rank with confidence.", "A distortion to a lower symmetry strains the crystal by up to 0.7% and shifts atoms by up to 0.09 Å, which is averaged out in the structure that is given."]}, "run_times": {"this_property": ["HSE06 single point with band energies, 2 runs (14 atoms, 36 k-points, spin-polarised): 39 s (bands at 5 k-points) and 74 s (bands at 3 k-points) on 16 vCPUs (Intel Xeon)."]}}